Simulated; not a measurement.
{"formula": "HfAuZn", "space_group": "P-62m", "property": "Mössbauer parameters", "of": {"nucleus": "197Au"}, "method": {"name": "r²SCAN", "program": "dft", "known_error": "Those of linear gold(I) were 11 to 38% too small, and those of square-planar gold(III) up to 1.9 mm/s off, most of all where the measured one is near zero."}, "notes": ["Spin–orbit coupling is left out, which can move the gradients at and beside Hf and Au. In our tests it moved some heavy elements' by next to nothing, and Bi's in Bi₂Se₃ by over half.", "The line was fitted to shifts from −1.47 to +2.45 mm/s, so one outside that range may be further off."], "structure": {"cell": {"a": 7.248, "c": 3.511}, "sites": [["Hf", "3f", 0.3926, 0, 0], ["Au", "1a", 0, 0, 0], ["Au", "2d", "1/3", "2/3", 0.5], ["Zn", "3g", 0.7291, 0, 0.5]], "relaxed_in": "r²SCAN", "starting_structure": "a calculated one from the Open Quantum Materials Database"}, "values": {"sites": {"Au1": {"isomer_shift_mm_per_s": null, "quadrupole_splitting_mm_per_s": 2.52, "Vzz_1e21_V_per_m2": 23.8, "asymmetry": 0, "Vzz_axis": "along c"}, "Au2": {"isomer_shift_mm_per_s": null, "quadrupole_splitting_mm_per_s": 2.83, "Vzz_1e21_V_per_m2": 26.7, "asymmetry": 0, "Vzz_axis": "along c"}}}, "ground_state": {"method": "r²SCAN", "program": "dft", "energy_above_hull_meV_per_atom": 0, "magnetic_order": "none"}, "notes_on_the_results": {"notes": ["The parameters are for atoms at rest. Velocities are for the γ ray of 77.3 keV. The splitting has the sign of eQVzz, for the ground level's tabulated quadrupole moment Q of +547 mb (Stone, IAEA, INDC(NDS)-0833, 2021). A site's number counts its element's sites in the structure's order.", "At Au1 the isomer shift comes out as +5.18 mm/s.", "At Au2 the isomer shift comes out as +5.96 mm/s.", "By Löwdin's projections in the DFT code, Au1's d orbitals hold 9.59 electrons, and dxy + dx²−y² − (dxz + dyz)/2 − dz² is −0.09, with z along the axis of Vzz; Au2's d orbitals hold 9.46 electrons, and dxy + dx²−y² − (dxz + dyz)/2 − dz² is −0.01, with z along the axis of Vzz. These counts move charge from anions to cations, so they compare only between sites with like neighbours, and to about 0.03 electron. A positive imbalance makes Vzz more positive, but uneven p orbitals, which aren't counted, often outweigh it.", "The isomer shift is against a source in Pt, from the density at the nucleus by a straight line that is fitted to the measured shifts of 12 sites. It misses those by nearly a fifth of their range, so the shift isn't given as a value."]}, "run_times": {"this_property": ["r²SCAN single point with electric field gradients (9 atoms, 3,312 k-points): 3.6 min on 4 vCPUs (Intel Xeon).", "r²SCAN single point with electric field gradients on a coarser k-mesh as a check (9 atoms, 1,458 k-points): 47 s on 4 vCPUs (Intel Xeon).", "r²SCAN single point (9 atoms, 686 k-points): 42 s on 4 vCPUs (AMD EPYC).", "Together these used 20 vCPU-minutes."]}}